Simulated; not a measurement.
{"formula": "LuPtBi", "space_group": "F-43m", "property": "the elastic constants, and the bulk, shear and Young's moduli, in a hybrid", "method": {"name": "small strains in a hybrid, starting from the crystal as relaxed in HSEsol", "program": "dft", "run_in": "HSEsol", "as_run": ["The DFT code strained the relaxed crystal in HSEsol. Its stresses are corrected for a coarse k-mesh by runs of r²SCAN. r²SCAN has next to no gap there, so a second coarse mesh checks that correction."], "in_general": "The crystal is strained slightly along each independent direction, in the hybrid that relaxed it and its own magnetic order. Each cell's atoms are relaxed on a coarse k-mesh, and r²SCAN's change of stress on a fine one corrects for that, except in a magnetic or correlated insulator, or where a strain nearly closes r²SCAN's gap. The moduli are Hill's means at 0 K. The DFT code relaxes the crystal and each strained cell's atoms, and gives the stresses. Our own scripts combine them and fit the constants.", "caveats": ["Those differ slightly, which adds to the error of any difference between the runs, and can by itself fail a check."]}, "structure": {"cell": {"a": 6.559}, "sites": [["Lu", "4a", 0, 0, 0], ["Pt", "4c", 0.25, 0.25, 0.25], ["Bi", "4b", 0.5, 0.5, 0.5]], "relaxed_in": "HSEsol", "starting_structure": "a calculated one from the Materials Project"}, "values": {"bulk_modulus_in_GPa": 110, "shear_modulus_in_GPa": 53, "Young's_modulus_in_GPa": 138}, "notes_on_the_results": {"notes": ["The DFT code strained the relaxed crystal in HSEsol. Its stresses are corrected for a coarse k-mesh by runs of r²SCAN. r²SCAN has next to no gap there, so a second coarse mesh checks that correction.", "Elastic constants in GPa (atoms relaxed under strains of about 2%): C₁₁ = 176, C₁₂ = 77.5, C₄₄ = 56.3.", "A polycrystal, by Hill's mean: bulk modulus 110 GPa, shear modulus 53.3 GPa, Young's modulus 138 GPa, Poisson's ratio 0.29.", "With 512 k-points on the coarse mesh in place of 343, the bulk and shear moduli are 110 and 53.3 GPa, and single strains' stiffnesses move by up to 1%.", "Held at HSEsol's lattice and not its own, and with its atoms relaxed, r²SCAN gives a bulk modulus of 118 GPa and a shear modulus of 50.3 GPa."], "on_the_method": {"caveats": ["With 512 k-points on the coarse mesh in place of 343, the bulk and shear moduli are 110 and 53.3 GPa, and single strains' stiffnesses move by up to 1%."]}}, "run_times": {"this_calculation": ["r²SCAN relaxation in a fixed cell for the elastic constants (3 atoms, 16×16×16 k-mesh, 1 step): 21 s on 4 vCPUs (AMD EPYC).", "r²SCAN relaxation in a fixed cell for the elastic constants, 2 runs (3 atoms, 16×16×16 k-mesh, 5 steps): 57 s to 2.7 min each on 16 vCPUs.", "HSEsol relaxation in a fixed cell for the elastic constants, 2 runs (3 atoms, 7×7×7 k-mesh): 2.3 min (3 steps) and 2.8 min (5 steps) on 16 vCPUs (AMD EPYC).", "r²SCAN single point for the elastic constants, 4 runs (3 atoms): from 7 s (7×7×7 k-mesh) to 9 s (8×8×8 k-mesh) on 4 vCPUs (AMD EPYC), summing to 32 s.", "r²SCAN single point for the elastic constants, 2 runs (3 atoms, 16×16×16 k-mesh): 43 to 50 s each on 4 vCPUs (AMD EPYC).", "HSEsol single point for the elastic constants, 2 runs (3 atoms, 8×8×8 k-mesh): 91 to 98 s each on 16 vCPUs (Intel Xeon).", "Together these used 3.3 vCPU-hours."]}}